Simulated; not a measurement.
{"formula": "Ge5Si11", "space_group": "P1", "property": "point defect", "of": {"defect": "Ga on Ge's site", "site": ["Ge", "1a", 0.4946, 0.4347, 0.6924]}, "method": {"name": "HSE06 supercell at one k-point, with the atoms held where r²SCAN left them after a search in PBEsol, and corrected for its size", "program": "VASP 6.6.1, with our DFT code for the band gap and the permittivities, and pydefect 0.10.1 for the correction", "known_error": "Only two deep acceptors' levels were checked, which were 0.06 and 0.13 eV deeper than measured."}, "notes": ["Only the nearest neighbours are listed, so longer bonds may be left out.", "A shallow level's depth isn't the hybrid's own, since the model takes its mass and permittivity from the study in r²SCAN."], "caution": "Some of these results are doubtful; see the notes after them.", "structure": {"cell": {"a": 6.746, "b": 10.303, "c": 10.304, "alpha": 81.78, "beta": 83.73, "gamma": 70.9}, "sites": [["Ge", "1a", 0, 0, 0], ["Ge", "1a", 0.0012, 0.2508, 0.2502], ["Ge", "1a", 0.0026, 0.8747, 0.3741], ["Ge", "1a", 0.3693, 0.6746, 0.7389], ["Ge", "1a", 0.3714, 0.4253, 0.4812], ["Ge", "1a", 0.3719, 0.0438, 0.6136], ["Ge", "1a", 0.4946, 0.4347, 0.6924], ["Ge", "1a", 0.5025, 0.1852, 0.4356], ["Ge", "1a", 0.8723, 0.7317, 0.5513], ["Ge", "1a", 0.8784, 0.3564, 0.674], ["Si", "1a", 0.0007, 0.6251, 0.1264], ["Si", "1a", 0.0001, 0.375, 0.8794], ["Si", "1a", 0.3711, 0.2931, 0.8656], ["Si", "1a", 0.3738, 0.547, 0.1103], ["Si", "1a", 0.3793, 0.17, 0.2312], ["Si", "1a", 0.3799, 0.7965, 0.3584], ["Si", "1a", 0.379, 0.9192, 0.9876], ["Si", "1a", 0.4967, 0.8105, 0.562], ["Si", "1a", 0.4994, 0.3132, 0.0637], ["Si", "1a", 0.4984, 0.0608, 0.8182], ["Si", "1a", 0.5018, 0.9369, 0.188], ["Si", "1a", 0.502, 0.5654, 0.3093], ["Si", "1a", 0.5016, 0.6868, 0.9424], ["Si", "1a", 0.8707, 0.2367, 0.0467], ["Si", "1a", 0.8692, 0.9836, 0.7971], ["Si", "1a", 0.8729, 0.8577, 0.1716], ["Si", "1a", 0.8732, 0.4874, 0.2966], ["Si", "1a", 0.874, 0.608, 0.9261], ["Si", "1a", 0.878, 0.1089, 0.4239], ["Si", "1a", 0.9922, 0.7503, 0.7564], ["Si", "1a", 0.9958, 0.4991, 0.4983], ["Si", "1a", 0.9956, 0.1209, 0.6269]], "relaxed_in": "r²SCAN", "starting_structure": "a calculated one from the Open Quantum Materials Database"}, "values": {"host_band_gap_eV": 1.08, "stable_charges": [0, -1], "transition_levels": [{"charges": "0/-1", "above_valence_band_eV": 0.03, "below_conduction_band_eV": 1.05, "kind": "shallow acceptor"}]}, "ground_state": {"method": "r²SCAN", "program": "our DFT code", "energy_above_hull_meV_per_atom": 7, "magnetic_order": "none"}, "notes_on_the_results": {"notes": ["Charges from +1 to −1 were calculated, in a supercell of 64 atoms whose images lie 10.3 Å apart. There, at one mean-value k-point, away from Γ, VASP relaxed eight defect structures with PBEsol, and then, with r²SCAN, the best at each charge that the defect held. A relaxation stops, often at its first step in the second functional, once it is predicted to gain under 4 meV more in the first or 8 meV in the second, and that gain is counted. One that runs out of steps may have up to 50 meV left. The size correction (after Kumagai and Oba) uses a static permittivity of 12.6 to 12.7 by axis. Of three sites it is on the one that is lowest at a charge of −1, by 0.09 and 0.11 eV in PBEsol. Its other charges were started only there, and on another site its levels may differ. Of the ten sites that Ge has, only three were calculated.", "VASP then ran HSE06 on two of the defect's structures and on the perfect cell, with the atoms held. Those are the states that were stable in r²SCAN or might become so, and the hybrid hasn't tested any other charge. The valence-band top is the perfect cell's highest level, moved by r²SCAN's step from its k-point to the true top, and the gap of 1.1 eV is HSE06's by our DFT code.", "As the Fermi level rises through the gap, the defect's charge goes from 0 to −1. (0/−1) is shallow: no deeper state of its hole was found, and a hydrogen-like model with a calculated band mass of 0.36 free-electron masses binds it by roughly 0.03 eV. No positive state was found to be stable in the gap.", "Counting from the valence-band top, the study from r²SCAN's energies, in the same gap, has (0/−1) shallow, about 0.03 eV from the valence-band top by a hydrogen-like model.", "At a charge of −1, it has 1 Si at 2.39 Å and 3 Ge at 2.42 Å, where Ge had 1 Si at 2.39 Å and 3 Ge at 2.44 Å.", "In HSE06 some of the charge is in a band at a charge of 0, so that state is left out.", "These further numbers aren't settled. A state at a charge of 0 isn't counted, since some of the charge is in a band. If it is counted, then by HSE06's own states, at 0 and −1, (0/−1) lies 0.14 eV above the valence-band top. The energy of so spread a hole depends on the cell. At its one k-point, the perfect crystal's highest filled level lies 0.20 eV below the valence-band top, and the hole gains up to 0.10 eV by exchange with itself.", "The remaining notes are on the crystal's structure and ground state.", "At its size, the gap in r²SCAN is typically 20 to 40% too narrow, by our tests, and can be under half the real one."]}, "run_times": {"this_property": ["Our DFT code, r²SCAN single point (32 atoms, 18 k-points): 14 s on 16 vCPUs (AMD EPYC).", "Our DFT code, HSE06 single point with band energies (32 atoms, 16 k-points, bands at 7 k-points): 7.6 min on 32 vCPUs (AMD EPYC).", "Our DFT code, r²SCAN single point with band energies (32 atoms, 32 k-points, bands at 4 k-points): 20 s on 16 vCPUs (AMD EPYC).", "Our DFT code, r²SCAN DFPT Γ-point phonons, permittivity and Born charges with their ground state (32 atoms, 40 k-points, 105-point k-mesh for the density and further k-points of its own for the field's response): 24 min on 16 vCPUs (AMD EPYC).", "pydefect, finite-size charge corrections, 8 runs: 2 to 3 s each on 4 vCPUs (AMD EPYC), summing to 21 s.", "Its runs, timed or not, include those on the perfect crystal, and the semilocal search for the defect's structures."]}}